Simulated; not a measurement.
{"formula": "Ca4As3", "space_group": "Pbam", "property": "relaxed structure and formation energy", "method": {"name": "r²SCAN+rVV10", "program": "our DFT code"}, "notes": ["A learned potential took the relaxation's first steps, and DFT finished it. No distortion of lower symmetry was looked for, except any that an order of spins or orbitals brings, so the crystal may be unstable against one.", "The hull is built from a list of measured and predicted phases of these elements, in the same method. Most of those were relaxed by a learned potential and then loosely by DFT, which in a few left the potential's cell as it was.", "A label such as Ca1 counts that element's sites, in the structure's order.", "The formation energy is relative to fcc Ca and grey As."], "caution": "Some of these results are doubtful; see the notes after them.", "structure": {"cell": {"a": 11.48, "b": 12.018, "c": 10.346}, "sites": [["Ca", "4e", 0, 0, 0.1852], ["Ca", "4g", 0.1014, 0.2929, 0], ["Ca", "4g", 0.2261, 0.5766, 0], ["Ca", "4h", 0.1247, 0.1365, 0.5], ["Ca", "8i", 0.0938, 0.7357, 0.2725], ["Ca", "8i", 0.1762, 0.4338, 0.3235], ["As", "4f", 0, 0.5, 0.1218], ["As", "4g", 0.1394, 0.8571, 0], ["As", "4h", 0.0388, 0.5975, 0.5], ["As", "4h", 0.1354, 0.8864, 0.5], ["As", "8i", 0.1631, 0.1763, 0.2335]], "relaxed_in": "r²SCAN+rVV10", "before_relaxation": {"source": "a measured one from the Crystallography Open Database", "space_group": "Pbam", "cell": {"a": 11.514, "b": 12.058, "c": 10.343}, "sites": [["Ca", "4e", 0, 0, 0.1852], ["Ca", "4g", 0.1003, 0.2931, 0], ["Ca", "4g", 0.2257, 0.5768, 0], ["Ca", "4h", 0.1251, 0.136, 0.5], ["Ca", "8i", 0.094, 0.7353, 0.2734], ["Ca", "8i", 0.1767, 0.433, 0.3234], ["As", "4f", 0, 0.5, 0.1222], ["As", "4g", 0.1402, 0.8569, 0], ["As", "4h", 0.0388, 0.5971, 0.5], ["As", "4h", 0.1352, 0.8864, 0.5], ["As", "8i", 0.1628, 0.1763, 0.2334]]}}, "values": {"formation_energy_eV_per_atom": -1.383, "energy_above_hull_meV_per_atom": 0, "cohesive_energy_eV_per_atom": 3.96, "band_gap_eV": 0.75, "gap_is_direct": false, "least_direct_gap_eV": 0.99, "density_g_per_cm3": 3.58, "volume_Å3_per_atom": 25.49, "magnetic_order": "none", "dimensions_of_bonding": 3, "is_polar": false, "nearest_neighbours_Å": {"As–As": 2.51, "Ca–As": 2.83}, "neighbours": {"Ca1": "4 As (2 at 2.87 and 2 at 3.03 Å) [CaAs₄, with angles of 92, 101, 102 and 160°]", "Ca2": "6 As at 2.88 to 3.30 Å and 1 Ca at 3.27 Å", "Ca3": "6 As (5 at 2.98 to 3.06 and 1 at 3.52 Å) and 1 Ca at 3.27 Å", "Ca4": "5 As (4 at 2.83 to 3.01 and 1 at 3.71 Å) [1 more As at 3.89 Å]", "Ca5": "6 As at 2.91 to 3.41 Å [CaAs₆ octahedron, uneven bonds, angles 75 to 113°]", "Ca6": "6 As at 2.89 to 3.57 Å [1 more As at 4.07 Å]", "As1": "1 As at 2.52 Å and 8 Ca (6 at 3.01 to 3.03 and 2 at 3.41 Å)", "As2": "8 Ca at 3.03 to 3.52 Å", "As3": "1 As at 2.51 Å and 7 Ca (6 at 2.95 to 3.11 and 1 at 3.71 Å)", "As4": "6 Ca (2 at 2.89, 1 at 3.00 and 3 at 3.01 Å)", "As5": "8 Ca at 2.83 to 3.57 Å"}, "lowest_mixture_of_other_formulas": [{"formula": "Ca5As4", "space_group": "Cmce", "share_of_atoms": 0.643, "formation_energy_eV_per_atom": -1.366, "structure_is_by_analogy": true}, {"formula": "Ca3As2", "space_group": "Pnma", "share_of_atoms": 0.357, "formation_energy_eV_per_atom": -1.382, "structure_is_from": "our own calculations"}], "energy_above_that_mixture_meV_per_atom": -11}, "measured": ["Measured at 150 K: a = 11.514 Å, b = 12.058 Å and c = 10.343 Å (Hoffmann et al., Acta Crystallographica E, 2015; COD 2241363). The relaxed volume is 0.6% smaller. In the measured cell, the relaxed fractional coordinates put every atom within 0.02 Å of its measured place.", "Measured: volume 25.64 Å³/atom (150 K, diffraction)."], "notes_on_the_results": {"notes": ["Its formula gives only the ratio of its atoms. Judged by their distances, some form As2 groups.", "Through its 4 to 6 As, each Ca shares faces with 0 to 5 Ca, edges with 4 to 7 Ca, and corners with 13 to 17 Ca (Ca–As–Ca 77 to 153°).", "An estimate puts this formula's other structure higher. It rests on a stored DFT result in ABINIT's r²SCAN, shifted by a fit to the scale of our DFT code's r²SCAN+rVV10. Only the shift depends on a structure that a learned potential relaxed. The nearest is in space group I-43d, and is estimated to lie about 40 meV per atom higher.", "The relaxed crystal is itself among the listed phases, one from the Materials Project, and the Materials Project or the COD lists a sample in its space group.", "No moments survive from a start with parallel spins.", "The band gap is indirect, from Γ to the zone-boundary point k = (0, 0, 0.5). The least direct gap lies at the zone-boundary point k = (0, 0, 0.5). Here k is in the reciprocal axes of the conventional cell.", "At its size, the gap in r²SCAN+rVV10 is typically 20 to 40% too narrow, by our tests, and can be under half the real one."], "on_the_method": {"known_error": "On compounds with a large volume per atom in our tests, it missed measured formation enthalpies by 0.06 eV per atom and volumes by 1.7% on average. Its competing phases and elements may have used any of our builds. Put on one zero, their energies agreed within 0.13 meV per atom in nine of ten, but about one magnetic run in fifty ended in another state."}}, "run_times": {"relaxation_and_ground_state": ["The learned potential PET-MAD, first guess at the structure, which DFT may not use (56 atoms): 14 s on 4 vCPUs (AMD EPYC).", "Our DFT code, r²SCAN+rVV10 single point, 2 runs (56 atoms): 28 s (8 k-points, spin-polarised) and 28 s (36 k-points) on 16 vCPUs (AMD EPYC).", "Our DFT code, r²SCAN+rVV10 relaxation (56 atoms, 3×3×3 k-mesh, 5 steps): 39 s on 16 vCPUs (AMD EPYC).", "Our DFT code, r²SCAN+rVV10 single point with band energies, 4 runs (56 atoms, 3×3×3 k-mesh): from 32 s (bands at 8 k-points) to 83 s (bands at 42 k-points) on 16 vCPUs (AMD EPYC), summing to 3.1 min.", "Together these used 75 vCPU-minutes."]}}